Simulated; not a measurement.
{"formula": "Ba3Zn4Si2", "space_group": "C2/m", "property": "surface energy and work function", "of": {"face": "(2 0 -1)", "terminations": ["half a plane of Zn, with Ba at 0.21 Å beneath it as cut", "half a plane of Zn, with Zn at 1.34 Å beneath it as cut"]}, "method": {"name": "r²SCAN on a slab", "program": "dft", "known_error": "In our r²SCAN tests on four faces of Fe and Ni, work functions were 0.25 to 1.0 eV too low, and Fe's mean surface energy matched measurement; other magnets' are untested."}, "notes": ["The slab was started in the crystal's magnetic order, and no other was tried at the face.", "The surface stress is rough: in our test on one face of a metal, it went from 0.8 to 1.9 N/m with the mesh and the thickness.", "The cut leaves half of one plane on each side, and a face that ends in a whole plane can have very different values.", "The cut breaks 19.7 Ba–Zn (3.50 to 3.71 Å), 4.4 Ba–Si (3.53 Å), 4.4 Zn–Zn (2.62 to 2.75 Å) and 1.1 Zn–Si (2.49 Å) bonds per nm², for the two new faces together.", "The slab's two sides differ, so its energy and stress are their means, and any pair of numbers is in the order of the terminations.", "The slab is bare and stoichiometric. A learned potential (PET-OMat) chose its cut and starting positions, from which r²SCAN relaxed it, with its middle held. A reconstruction may have been missed, and no other thickness was tried."], "caution": "The crystal's structure or ground state is in some doubt; see the notes after the results.", "values": {"mean_surface_energy_J_per_m2": 0.73, "work_function_eV": [2.69, 3.16], "mean_tensile_surface_stress_averaged_over_directions_N_per_m": 0.2, "outer_atoms_move_out_from_slab_middle_A": [{"Zn": 0.05}, {"Zn": -0.27}]}, "structure": {"cell": {"a": 12.464, "b": 4.342, "c": 9.163, "beta": 96}, "sites": [["Ba", "2a", 0, 0, 0], ["Ba", "4i", 0.3377, 0, 0.3395], ["Zn", "4i", 0.0595, 0, 0.3818], ["Zn", "4i", 0.2791, 0, 0.9341], ["Si", "4i", 0.3867, 0, 0.7201]], "relaxed_in": "r²SCAN", "starting_structure": "a calculated one from the Alexandria database", "slab": {"atoms": 36, "thickness_A": 10.8, "surface_cell": {"a": 4.34, "b": 21.06, "gamma": 90.0}}}, "ground_state": {"method": "r²SCAN", "program": "dft", "energy_above_hull_meV_per_atom": 30, "magnetic_order": "ferromagnetic", "kind_of_order_is_decided_in_this_method": false}, "notes_on_the_results": {"notes": ["Another cut of this face gives 0.69 J/m², as the mean of its two sides.", "Another cut of this face gives 0.76 J/m².", "The remaining notes are on the crystal's structure and ground state.", "The magnetic order is undecided, since the lowest states are too close to rank with confidence. DFT often gives a metal weak moments that the real one lacks, so this one's may not be real."]}, "run_times": {"this_property": ["The learned potential PET-OMat, first guess at the structure, which DFT may not use (9 atoms): 9 s on 4 vCPUs (AMD EPYC).", "The learned potential PET-OMat, screening and relaxations of candidate slabs, 3 runs (at most 96 atoms): from 47 s (1 face) to 2.1 min (15 faces) on 16 vCPUs, summing to 3.8 min.", "r²SCAN relaxation in a fixed cell, 6 runs (spin-polarised, cell with vacuum): from 2.5 min (18 atoms, 36 k-points, 5 steps) to 6.2 min (36 atoms, 18 k-points, 5 steps) on 16 vCPUs (Intel Xeon), summing to 25 min.", "r²SCAN single point, 11 runs (spin-polarised): from 50 s (9 atoms, 858 k-points) to 24 min (36 atoms, 39 k-points, cell with vacuum) on 16 vCPUs, summing to 61 min.", "Together these used 24 vCPU-hours.", "These runs were for 6 cuts of its faces together."]}}